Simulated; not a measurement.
{"formula": "ErPdSn", "space_group": "Pnma", "property": "relaxed structure and formation energy", "method": {"name": "r²SCAN", "program": "our DFT code", "known_error": "On compounds of trivalent lanthanides with 4f in the core in our tests, it missed measured volumes by 1.5% and five formation enthalpies by 0.1 eV per atom on average. Its competing phases and elements may have used any of our builds. Put on one zero, their energies agreed within 0.13 meV per atom in nine of ten, but about one magnetic run in fifty ended in another state."}, "notes": ["A learned potential took the relaxation's first steps, and DFT finished it. No distortion of lower symmetry was looked for, except any that an order of spins or orbitals brings, so the crystal may be unstable against one.", "The values with spin–orbit coupling rest on a further run, with no atom moved. All the others leave it out. The coupling's change in the states at the Fermi level is from a coarse mesh of k-points, which in our tests left it up to 0.06 per eV per atom off.", "The hull is built from a list of measured and predicted phases of these elements, in the same method. Most of those were relaxed by a learned potential and then loosely by DFT, which in a few left the potential's cell as it was.", "The states at the Fermi level are averaged over about 0.1 eV.", "A real form can lie above another if it is made at high pressure or temperature. DFT can also misrank two forms, as r²SCAN puts rutile above anatase, and hcp Co above bcc.", "Er is calculated as trivalent, with its 4f electrons held in the core, so their moment and levels are left out. Its PAW file is pslibrary's, regenerated with an added f projector that was set by agreement with VASP.", "Holding 4f in the core leaves false steps in formation energy from one lanthanide to the next. The energy above the hull mostly cancels these steps. r²SCAN puts grey tin, the reference for Sn, about 0.1 eV per atom too far below white tin, the metal (against the real difference in Mehl et al., arXiv:2010.07168). So a metal's formation energy can be about 0.1 eV too high for each Sn atom, as our fit to measured intermetallics also finds, with a wide scatter. That changes its energy above the hull only where elemental Sn is a competing phase. A frozen 4f shell overstates the lanthanides' contraction.", "Its values with spin–orbit coupling are our DFT code's without it, plus the changes that VASP finds in r²SCAN, since our DFT code can't add it with our PAW files that hold 4f electrons in the core."], "structure": {"cell": {"a": 7.116, "b": 4.597, "c": 7.888}, "sites": [["Er", "4c", 0.0092, 0.25, 0.2081], ["Pd", "4c", 0.2962, 0.25, 0.9172], ["Sn", "4c", 0.1976, 0.25, 0.5884]], "relaxed_in": "r²SCAN", "before_relaxation": {"source": "a calculated one from the Materials Project", "space_group": "Pnma", "cell": {"a": 7.073, "b": 4.559, "c": 7.825}, "sites": [["Er", "4c", 0.0088, 0.25, 0.2078], ["Pd", "4c", 0.2926, 0.25, 0.9165], ["Sn", "4c", 0.1963, 0.25, 0.5872]]}}, "values": {"formation_energy_eV_per_atom": -0.973, "energy_above_hull_meV_per_atom": 14, "band_gap_eV": 0.0, "states_at_fermi_level_per_eV_per_atom": 0.4, "unenhanced_sommerfeld_coefficient_mJ_per_K2_per_mol_of_atoms": 0.94, "density_g_per_cm3": 10.1, "volume_Å3_per_atom": 21.5, "magnetic_order_without_4f_moments": "none", "formation_energy_with_spin_orbit_eV_per_atom": -0.967, "band_gap_with_spin_orbit_eV": 0.0, "states_at_fermi_level_with_spin_orbit_per_eV_per_atom": 0.4, "dimensions_of_bonding": 3, "is_polar": false, "nearest_neighbours_Å": {"Pd–Sn": 2.67, "Er–Pd": 3.07}, "neighbours": {"Er": "6 Pd at 3.07 to 3.32 Å, 6 Sn at 3.17 to 3.29 Å and 2 Er at 3.62 Å", "Pd": "4 Sn (2 at 2.67, 1 at 2.69 and 1 at 2.86 Å) and 6 Er at 3.07 to 3.32 Å", "Sn": "4 Pd (2 at 2.67, 1 at 2.69 and 1 at 2.86 Å) and 6 Er at 3.17 to 3.29 Å"}, "shortest_distances_of_other_pairs_Å": {"Sn–Sn": 3.89, "Pd–Pd": 3.93}, "lowest_mixture_of_other_formulas": [{"formula": "ErPd2Sn", "space_group": "Fm-3m", "share_of_atoms": 0.533, "formation_energy_eV_per_atom": -0.926, "structure_is_from": "the Materials Project"}, {"formula": "Er3PdSn3", "space_group": "C2/m", "share_of_atoms": 0.467, "formation_energy_eV_per_atom": -0.859, "structure_is_from": "Alexandria"}], "energy_above_that_mixture_meV_per_atom": -78}, "measured": ["The measured magnetic order is antiferromagnetic, in a square-modulated structure, at low temperature (Andre et al., Journal of Magnetism and Magnetic Materials, 1995). The calculation holds the 4f electrons of Er in the core, and so leaves out their moments.", "The measured ordered moment of its Er atoms is 9 μB, at 1.5 K (Andre et al., Journal of Magnetism and Magnetic Materials, 1995). The calculation holds the 4f electrons of Er in the core, and so leaves out their moments.", "The measured Néel temperature is 5.2 K (Andre et al., Journal of Magnetism and Magnetic Materials, 1995). The calculation holds the 4f electrons of Er in the core, and so leaves out their moments.", "A real order can be non-collinear, or repeat over a longer distance than any of the few arrangements that are calculated."], "notes_on_the_results": {"notes": ["The formation energy is relative to hcp Er (taken without spin, though weak 5d moments would lower that metal by about 20 meV per atom in r²SCAN with 4f frozen), fcc Pd (ferromagnetic in r²SCAN, unlike the real metal; the moments lower that metal by about 10 meV per Pd atom) and grey Sn.", "The crystal lies 14 meV per atom above another structure of this formula, one from the Materials Project in space group P-62m. That structure has a formation energy of −0.986 eV per atom and 21.2 Å³ per atom, and is listed with 9 atoms in its primitive cell. On its own mesh of k-points, that structure's gap is zero in r²SCAN. The Materials Project or the COD lists a sample in that space group.", "The relaxed crystal is itself among the listed phases, one from the Materials Project, and the Materials Project or the COD lists a sample in its space group.", "No lower state came from starting with parallel spins."]}, "run_times": {"relaxation_and_ground_state": ["The learned potential PET-OMat, first guess at the structure, which DFT may not use (12 atoms): 13 s on 4 vCPUs (AMD EPYC).", "Our DFT code, r²SCAN single point, 4 runs (12 atoms): from 14 s (144 k-points, light settings) to 26 s (144 k-points, spin-polarised, light settings) on 4 vCPUs (AMD EPYC), summing to 83 s.", "Our DFT code, r²SCAN single point (12 atoms, 360 k-points): 12 s on 16 vCPUs (AMD EPYC).", "Our DFT code, r²SCAN relaxation (12 atoms, 144 k-points, 5 steps): 18 s on 16 vCPUs (AMD EPYC).", "Our DFT code, r²SCAN single point with band energies (12 atoms, 168 k-points, bands at 176 k-points): 17 s on 16 vCPUs (AMD EPYC)."]}}